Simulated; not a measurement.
{"formula": "Mg2In", "space_group": "P-1", "property": "plasma frequency and Fermi velocity", "method": {"name": "r²SCAN", "program": "The DFT code and BoltzTraP2 26.3.1", "known_error": "In our tests on 28 metals, its plasma frequencies missed the measured ones by 13% in the median and were mostly too high, most of all in the magnets Fe and FeSn, at 1.7 and 2.6 times the measured."}, "notes": ["BoltzTraP2 interpolated the bands from 13191 irreducible k-points. The sums over the Fermi surface are at 300 K, without spin–orbit coupling. The plasma frequency is Drude's, unscreened. All electrons are taken to have one mean free path λ, which isn't calculated. Correlations that make electrons heavier are left out.", "The remaining notes are on the crystal's structure and ground state.", "The crystal's structure is within 0.1 Å of space group C2/m."], "structure": {"cell": {"a": 4.478, "b": 5.446, "c": 6.335, "alpha": 105.37, "beta": 90.35, "gamma": 114.11}, "sites": [["Mg", "1a", 0, 0, 0], ["Mg", "1b", 0, 0, 0.5], ["Mg", "2i", 0.3302, 0.6613, 0.1746], ["In", "2i", 0.3399, 0.678, 0.6828]], "relaxed_in": "r²SCAN", "starting_structure": "a calculated one from the Alexandria database"}, "values": {"plasma_frequency_eV": 7.53, "rms_fermi_velocity_1e5_m_per_s": 11.3, "resistivity_times_mean_free_path_1e-16_ohm_m2": 10.3, "lowest_plasma_frequency_eV": 7.35, "highest_plasma_frequency_eV": 7.69, "resistivity_times_mean_free_path_along_best_axis_1e-16_ohm_m2": 9.76, "resistivity_times_mean_free_path_along_worst_axis_1e-16_ohm_m2": 11.0}, "ground_state": {"method": "r²SCAN", "program": "dft", "energy_above_hull_meV_per_atom": 20, "magnetic_order": "none"}, "notes_on_the_results": {"notes": ["The plasma frequency is 7.69 eV at 14° from a, 7.53 at 2° from [01−1] and 7.35 at 23° from [111], with a root mean square of 7.53. On their own k-mesh, these sums have 0.38 states per eV and atom at the Fermi level.", "The resistivity times λ is 9.76 × 10⁻¹⁶ Ω m² at 7° from a, 10.3 at 6° from [01−1] and 11.0 at 22° from [111], with a harmonic mean of 10.3.", "The remaining notes are on the crystal's structure and ground state.", "The crystal lies 20 meV per atom above another structure of this formula, one from the Materials Project in space group P-62m."]}, "run_times": {"this_property": ["r²SCAN single point with band energies, 14 runs (6 atoms, 336 k-points): from 7 s (bands at 320 k-points) to 36 s (bands at 3,133 k-points) on 16 vCPUs, summing to 4.0 min.", "BoltzTraP2, band interpolation and Boltzmann transport, 3 runs (6 atoms, 6 bands): from 15 s (811 irreducible k-points) to 42 s (2,245 irreducible k-points) on 4 vCPUs (AMD EPYC), summing to 74 s.", "BoltzTraP2, band interpolation and Boltzmann transport, 2 runs (6 atoms, 6 bands): 85 s (6,266 irreducible k-points) and 8.3 min (13,191 irreducible k-points) on 32 vCPUs.", "Together these used 6.3 vCPU-hours."]}}